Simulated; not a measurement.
{"formula": "AcRhSbO6", "space_group": "P-31c", "property": "orbital make-up of the electronic states", "method": {"name": "r²SCAN, with Löwdin's projections of the states", "program": "our DFT code", "known_error": "In our tests on 61 crystals, our DFT code and VASP agreed within 0.05 eV on a centre and 1 point on a share nine times in ten, but another choice of orbitals often changes a share by 10 to 60% of itself, and typically moves a centre by 0.1 eV, or by 0.3 for an early metal's d and 0.7 for a metal's p."}, "notes": ["Our DFT code projects the states on free atoms' orbitals, made orthogonal by Löwdin's method, and our own script averages over energy, so counts and shares are approximate.", "A shell's centre is the mean energy of the middle 80% of its filled states, over all its element's atoms, and its marks are the means around their 10% and 90% points. Its count includes its share of the bonds, so a formally empty shell has one too.", "What a shell has below the lowest energy that is counted, as in the 2s bands of N, O and F, is left out, so its count can be short.", "Energies are from the valence-band top, and states are counted down to −12 eV, or −17 for Sb 5s. A shell may have gaps between its marks, so its centre is a mean and needn't be a level. Weight in a distant band can pull a mark far out, and the centre too.", "The shares of the highest filled and the lowest empty state are means over any states that are degenerate with them. Those within 0.3 eV can differ, since a flatter band nearby can outweigh that state.", "The rest of the states lies in shells that aren't named, such as most elements' outer s, or in no orbital, as between the atoms. Most metals' empty p shells aren't projected on, so their neighbours' counts and shares take in part of that weight.", "The d shell of Ac is wide enough to take in part of the neighbours' states, so its weight in the filled states can be too high.", "The f shell of Ac is empty in the free atom, so its count is mixed in from other states, and its weight in the filled states depends much on the projection.", "These states are calculated without spin–orbit coupling, which would split Sb 5p.", "The remaining notes are on the crystal's structure and ground state.", "The magnetic orders were compared without spin–orbit coupling, which is strong on Rh, and can change which is lowest.", "r²SCAN can choose the wrong magnetic order, or give one to a crystal that really has none."], "caution": "The crystal's structure or ground state is in some doubt; see the notes after the results.", "values": {"filled_shells": {"Rh 4d": {"electrons_per_atom": 6.9, "centre_eV": -3.13, "lower_mark_eV": -6.1, "upper_mark_eV": -0.3}, "Ac 6d": {"electrons_per_atom": 0.9, "centre_eV": -3.74, "lower_mark_eV": -6.1, "upper_mark_eV": -1.4}, "Ac 5f": {"electrons_per_atom": 0.4, "centre_eV": -3.14, "lower_mark_eV": -5.8, "upper_mark_eV": -1.1}, "Sb 5s": {"electrons_per_atom": 0.7, "centre_eV": -8.34, "lower_mark_eV": -9.0, "upper_mark_eV": -4.6}, "Sb 5p": {"electrons_per_atom": 1.0, "centre_eV": -5.35, "lower_mark_eV": -6.3, "upper_mark_eV": -2.7}, "O 2p": {"electrons_per_atom": 4.8, "centre_eV": -3.32, "lower_mark_eV": -6.0, "upper_mark_eV": -1.4}}, "shares_within_0.3_eV_of_the_valence_band_top_percent": {"Rh 4d": 54, "O 2p": 41, "Ac 6d": 1, "Ac 5f": 1, "Sb 5p": 1, "the rest": 2}, "shares_within_0.3_eV_of_the_conduction_band_bottom_percent": {"Rh 4d": 60, "O 2p": 35, "Ac 6d": 1, "Sb 5p": 1, "Ac 5f": 1, "the rest": 2}, "shares_of_the_highest_filled_state_percent": {"Rh 4d": 53, "O 2p": 42, "Ac 5f": 3, "Sb 5p": 1, "the rest": 1}, "shares_of_the_lowest_empty_state_percent": {"Rh 4d": 65, "O 2p": 28, "Ac 6d": 4, "Sb 5p": 2, "the rest": 1}, "other_spins_edge_below_the_valence_band_top_eV": 0.23, "other_spins_edge_above_the_conduction_band_bottom_eV": 2.18, "top_and_bottom_have_opposite_spins": false}, "structure": {"cell": {"a": 5.271, "c": 10.798}, "sites": [["Rh", "2c", "1/3", "2/3", 0.25], ["Ac", "2b", 0, 0, 0], ["Sb", "2d", "2/3", "1/3", 0.25], ["O", "12i", -0.0002, 0.374, 0.1473]], "relaxed_in": "r²SCAN", "starting_structure": "a calculated one from the Alexandria database"}, "ground_state": {"method": "r²SCAN", "program": "our DFT code", "energy_above_hull_meV_per_atom": 35, "magnetic_order": "ferromagnetic", "kind_of_order_is_decided_in_this_method": false}, "notes_on_the_results": {"notes": ["The remaining notes are on the crystal's structure and ground state.", "The magnetic order is undecided, since the lowest states are too close to rank with confidence.", "A distortion to a lower symmetry strains the crystal by up to 1.5% and shifts atoms by up to 0.05 Å, which is averaged out in the structure that is given.", "Without a U, the gap in r²SCAN of a compound with moments on an open d shell can be several times too narrow."]}, "run_times": {"this_property": ["Our DFT code, r²SCAN single point with density of states (18 atoms, 147 k-points, 864-point k-mesh for the density of states, spin-polarised): 2.8 min on 16 vCPUs (Intel Xeon)."]}}